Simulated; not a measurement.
{"formula": "Mg3Zr2TiN6", "space_group": "C2/m", "property": "band gap", "method": {"name": "HSE06, without phonons or spin–orbit coupling, but for the values that name the coupling", "program": "dft", "known_error": "In our tests on 150 semiconductors to which it gave 1 to 4 eV, HSE06 missed the measured gap by 0.3 eV on average, and was up to about 1 eV too narrow in ionic ones."}, "notes": ["Coordinates of k are in the reciprocal axes of the conventional cell."], "values": {"band_gap_eV": 1.73, "gap_type": "indirect", "valence_top_at": "Γ", "conduction_bottom_at": "zone-boundary point k = (1, 0, 0)", "least_direct_gap_eV": 2.04, "least_direct_gap_at": "Γ", "band_gap_with_spin_orbit_eV": 1.73}, "structure": {"cell": {"a": 13.66, "b": 3.15, "c": 6.25, "beta": 102.65}, "sites": [["Mg", "2a", 0, 0, 0], ["Mg", "4i", 0.3379, 0, 0.6682], ["Zr", "4i", 0.3354, 0, 0.1729], ["Ti", "2c", 0, 0, 0.5], ["N", "4i", 0.1583, 0, 0.5819], ["N", "4i", 0.1676, 0, 0.0782], ["N", "4i", 0.4985, 0, 0.2684]], "relaxed_in": "r²SCAN", "starting_structure": "a calculated one from the Alexandria database"}, "ground_state": {"method": "r²SCAN", "program": "dft", "energy_above_hull_meV_per_atom": 31, "band_gap_eV": 1.09, "magnetic_order": "none"}, "notes_on_the_results": {"notes": ["Spin–orbit coupling doesn't change the gap in r²SCAN on this structure, and so is taken not to change HSE06's."]}, "run_times": {"this_property": ["HSE06 single point with band energies (12 atoms, 135 k-points, bands at 6 k-points): 25 s on 16 vCPUs (AMD EPYC).", "r²SCAN+SOC single point with band energies (12 atoms, 80 k-points, with a search for the band edges over many further k-points): 12 s on 16 vCPUs (AMD EPYC).", "Together these used 9.9 vCPU-minutes.", "Of these, the runs added for a study of the band edges with spin–orbit coupling (methods run: r²SCAN+SOC) used 3.2 vCPU-minutes.", "A calculation may also rest on runs that weren't added for it."]}}